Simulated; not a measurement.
{"formula": "Ba3Ce2O6", "space_group": "C2/m", "property": "refractive index and optical absorption", "method": {"name": "r²SCAN+U by independent particles, moved to HSE06's gap, without excitons, local fields, phonons or spin–orbit coupling", "program": "dft", "known_error": "We have no test on magnets, and in our tests on 54 other crystals with direct gaps over 1.2 eV, it missed the refractive index measured below the gap by 3% on average."}, "notes": ["In a magnet one shift for all transitions is crude, and those within an ion's own shell, which colour many such crystals, are missing. r²SCAN+U misplaces the f levels of Ce, so the transitions from or to them are unreliable.", "Spin–orbit coupling, which is left out, splits a partly filled f shell, and may change the gap and this spectrum markedly.", "The onsets share the error of HSE06's gap. We have no test on such magnets, and in our tests on 44 magnetic insulators of 3d metals HSE06 missed the measured gap by 0.7 eV on average.", "The remaining notes are on the crystal's structure and ground state.", "An order of f orbitals can distort a crystal far more here than it really does.", "In our tests on UO₂, CeO₂ and CeF₃, the gap in r²SCAN+U was about 1 to 3 eV too narrow (against the measured gaps in Chen and Kaltsoyannis, J. Phys. Chem. C 126, 11426, 2022; Lukens et al., Chemical Science, 2023; and Itoh et al., Journal of Luminescence, 2009).", "r²SCAN+U can choose the wrong magnetic order, or give one to a crystal that really has none."], "caution": "Some of these results are doubtful; see the notes after them.", "values": {"refractive_index_at_long_wavelengths": 2.21, "electronic_permittivity": 4.91, "refractive_index_at_589_nm": 1.99, "refractive_index_at_589_nm_by_polarisation": {"perpendicular to the bc plane": 1.88, "along b": 2.03, "along c": 2.07}, "birefringence_at_long_wavelengths": 0.307, "birefringence_at_589_nm": 0.188, "abbe_number": null, "onset_of_direct_absorption_at_1_per_μm_eV": 1.24, "onset_above_band_gap_eV": 0.09, "onset_of_direct_absorption_at_10_per_μm_eV": 1.57, "direct_absorption_at_589_nm_per_μm": 6.2, "efficiency_of_an_ideal_solar_cell_0.5_μm_thick_by_direct_absorption_percent": 30.0}, "structure": {"cell": {"a": 22.085, "b": 4.558, "c": 4.523, "beta": 101.16}, "sites": [["Ba", "2a", 0, 0, 0], ["Ba", "4i", 0.1834, 0, 0.1351], ["Ce", "4i", 0.3996, 0, 0.4077], ["O", "4i", 0.0857, 0, 0.5849], ["O", "4i", 0.2981, 0, 0.2272], ["O", "4i", 0.4197, 0, 0.9249]], "relaxed_in": "r²SCAN+U (U = 1 eV on Ce)", "starting_structure": "a calculated one from the Alexandria database"}, "ground_state": {"method": "r²SCAN+U", "program": "dft", "energy_above_hull_meV_per_atom": 99, "magnetic_order": "antiferromagnetic", "kind_of_order_is_decided_in_this_method": false}, "notes_on_the_results": {"notes": ["Every transition is moved up by 0.45 eV, which makes the least direct gap 1.15 eV, as in HSE06. That is also its band gap.", "The transition across r²SCAN+U's least direct gap is forbidden or nearly so: its Kane energy 2|p|²/m is under 0.01 eV. No transition at that point up to 3.0 eV higher has a mean Kane energy of 1 eV.", "Some polarisation reaches 1 per μm at 1.23 eV, and at 1.39 eV all of them do, a spread of 0.16 eV. The first polarisation lies nearly perpendicular to the bc plane and the last along b, 90° apart.", "Up to 8 eV, the mean ε₂, smoothed by 0.1 eV, has peaks of 3.2 at 1.6 eV, 0.40 at 3.8 eV and 5.3 at 6.8 eV.", "Light of 589 nm lies above the direct gap, so the index there is the real part of a complex one, which we haven't tested and which can change fast with the wavelength. The mean index rises by 0.1674 from 656 to 486 nm, for an Abbe number of 5.9, which doesn't count, since the crystal absorbs at or near those wavelengths.", "Sunlight (AM1.5G) offers 42.4 mA/cm² above the band gap of 1.15 eV, of which a film 500 nm thick on a mirror, with no reflection at its front, absorbs 38.1. With only the radiative loss of a perfect absorber with that gap, a film's efficiency would be 30.0%.", "The remaining notes are on the crystal's structure and ground state.", "The crystal's relaxation began in space group I4/mmm with 11 atoms in the primitive cell, and didn't keep that symmetry.", "The magnetic order is undecided, since the states that were compared may fill their orbitals differently."]}, "run_times": {"this_property": ["HSE06 single point with band energies (22 atoms, 25 k-points, bands at 5 k-points, spin-polarised): 15 min on 16 vCPUs (AMD EPYC).", "HSE06 single point with band energies (22 atoms, 25 k-points, bands at 5 k-points, spin-polarised): 10 min on 32 vCPUs (Intel Xeon).", "PBEsol+U single point, 2 runs (22 atoms, 10 k-points, spin-polarised): 37 to 75 s each on 4 vCPUs (Intel Xeon).", "PBEsol+U single point (22 atoms, 10 k-points, spin-polarised): 62 s on 16 vCPUs (Intel Xeon).", "PBEsol+U search for the lowest filling of the orbitals (22 atoms, 10 k-points, spin-polarised, light settings): 2.1 min on 4 vCPUs (Intel Xeon).", "r²SCAN+U single point with independent-particle optics, 2 runs (22 atoms, 96 k-points, spin-polarised): 91 s (1 k-point for the optics, 109 empty bands) and 90 min (164 empty bands, k·p interpolation between the k-points) on 16 vCPUs (Intel Xeon).", "Together these used 34 vCPU-hours."]}}